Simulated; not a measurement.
{"step": "O–H → H on another O, sought towards the channel's middle, in a cell of charge +1", "site": "one of the stack's own O atoms", "place": "0.7 Å into the amorphous Al₂O₃ from interface 1, amorphous InGa₃Zn₂O₈ under amorphous Al₂O₃", "stack": "amorphous Al₂O₃ on amorphous InGa₃Zn₂O₈", "series": ["a proton's hop in amorphous Al₂O₃, towards the channel's middle, in a stack of amorphous Al₂O₃ on amorphous InGa₃Zn₂O₈, by its depth at interface 1, amorphous InGa₃Zn₂O₈ under amorphous Al₂O₃"], "model": "The clean cell has 270 atoms and is 11.0 × 11.0 Å in the plane. It repeats 14 Å of amorphous InGa₃Zn₂O₈ and 11 Å of amorphous Al₂O₃, with no vacuum. The periodic stack has 14 Å of amorphous InGa₃Zn₂O₈ and 11 Å of amorphous Al₂O₃, with two abrupt interfaces and no hydrogen. Both glasses were melted and quenched together, with walls to keep their cations from mixing, on the learned potential NEP89, and then annealed on the learned potential PET-MAD, while a restraint kept the layers from polarising along the normal. This one was chosen from 8 that r²SCAN relaxed, by their energies, gaps, built-in fields and odd coordinations. It was quenched as InGaZnO₄, and Ga then replaced half of the In, evenly in depth and on the sites with fewer neighbours. r²SCAN aged it by keeping whichever of 1022 local disturbances lowered it, and relaxed its atoms and its period at a fixed area. The glass rearranged on that replacement, with atoms moving by up to 2.2 Å, so a site may have other neighbours than in the InGaZnO₄ stack. It is one model of many possible local structures.", "method": "Plane-wave PAW DFT in our DFT code, with waves that fade out about a cutoff of 510 eV and end at 561, the one k-point (¼, ¼, ¼) and 0.01 eV of Gaussian smearing. A model of springs sketched routes for this step, with its possible partners and the sides from which they meet. A learned potential followed those, and proposed 3 routes. The meta-GGA r²SCAN took a single point at each one's top, and relaxed the ends of each, with all atoms free in a fixed lattice. It ran a climbing-image nudged elastic band of five inner images on 1 of them. The screened hybrid HSE06 then relaxed that route's ends and band again. The values in the double range-separated hybrid HISS are single points on HSE06's structures. A charge's periodic images are removed by this study's own solution of Komsa and Pasquarello's model for layered dielectrics. A band edge is the bulk's in the same functional, lined up by the potential in its layer. Every functional's start, top and end were solved with a search for lower electronic states. This is one step at one site of one model, and another mechanism can be lower. The energies have no vibrations, tunnelling or temperature.", "known_errors": "Against 10 measured activation energies of H₂'s reaction with dangling bonds and of the H's loss, with zero-point terms, HSE06 was 0.35 eV off on average (16% of their size). That missed our marks, but beat predicting no change between like cases. The others' mean misses were: HISS 0.36 eV (17%), r²SCAN 0.39 eV (18%). At the Si and Ge of a channel, its barriers counted from H₂ in the gas were on average 0.33 eV too low (21%), and its energies to free an H atom 0.48 eV too high (18%). Some of the measured barriers count from H₂ dissolved in the oxide, which could move that first error by 0.1 eV (6%) either way. Those are all in Si, SiGe, SiC or SiO₂, and no other material's, passivant's or step's energy was checked. In 162 cases drawn at random, a wider search from another seed found a top over 0.1 eV lower in r²SCAN for 11, by up to 1.05 eV (65% of its barrier). In 124 cases, VASP's r²SCAN barrier on the same structures differed by 0.01 eV on average (0.9%).", "notes": ["In r²SCAN another route's start, with the reactants placed otherwise, lies 0.32 eV under this one's, so the barrier from there is that much higher."], "conventions": "The reaction energy is the end's less the start's. Each is this route's own local minimum, with the reactants or the products side by side, and their lowest form can lie well under it. Atoms keep their numbers in the clean stack, but for added ones and the site's own H, which follow those, and z runs across the layers. Each near atom is given in one periodic image, so a bond may cross the cell's edge. An IAO charge is an atom's charge in our DFT code's intrinsic atomic orbitals. This thin cell's gap is wider than the bulk's, so it can hold a carrier on atoms that it would leave in a thick layer.", "bonds_in_HSE06": {"broken": ["In31–O112", "O98–Al182", "O134–H271"], "formed": ["Ga3–O103", "Ga39–O72", "O112–H271"]}, "barrier_eV": {"HSE06": 0.39, "HISS": 0.48, "r²SCAN": 0.34}, "reverse_barrier_eV": {"HSE06": 1.61, "HISS": 1.72, "r²SCAN": 1.49}, "reaction_energy_eV": {"HSE06": -1.23, "HISS": -1.24, "r²SCAN": -1.15}, "agreement_of_the_functionals": {"spread_of_the_barrier": "0.14 eV, or 36% of HSE06's barrier", "all_give_the_reaction_energy_one_sign": true}, "paths": {"HSE06": {"distance_along_it_angstrom": [0.0, 0.96, 1.92, 2.45, 3.28, 4.67, 5.38], "uncorrected_energy_eV": [0.0, 0.18, 0.19, 0.19, 0.38, -1.09, -1.2], "lengths_angstrom": {"Ga3–O103": [2.63, 2.27, 2.29, 2.61, 2.64, 2.56, 2.23], "In31–O112": [2.14, 2.17, 2.2, 2.19, 2.25, 2.54, 2.73], "Ga39–O72": [2.57, 2.54, 2.53, 2.58, 2.5, 2.33, 2.17], "O98–Al182": [2.09, 2.41, 2.79, 2.81, 2.61, 2.54, 2.52], "O112–H271": [2.79, 2.22, 1.74, 1.72, 1.32, 0.98, 0.99], "O134–H271": [0.97, 0.97, 0.99, 0.99, 1.16, 2.47, 2.63]}}, "r²SCAN": {"distance_along_it_angstrom": [0.0, 0.93, 1.66, 2.21, 2.73, 3.3, 3.86], "uncorrected_energy_eV": [0.0, 0.2, 0.34, -0.34, -0.81, -1.07, -1.14], "lengths_angstrom": {"Ga3–O103": [2.69, 2.7, 2.69, 2.7, 2.67, 2.52, 2.23], "In31–O112": [2.15, 2.17, 2.24, 2.33, 2.41, 2.55, 2.67], "Ga39–O72": [2.57, 2.6, 2.52, 2.5, 2.45, 2.31, 2.19], "O98–Al182": [2.12, 2.44, 2.63, 2.63, 2.59, 2.54, 2.53], "O112–H271": [2.77, 2.03, 1.32, 0.99, 0.97, 0.98, 0.99], "O134–H271": [0.97, 0.98, 1.17, 1.77, 2.2, 2.53, 2.63]}}}, "hydrogen's_vibrations_in_r²SCAN": {"moving_atoms_with_all_others_held": ["H271"], "harmonic_modes_per_cm": {"start": [753, 998, 3572], "top": ["618i", 1209, 1700], "end": [955, 1037, 3163]}, "zero_point_energy_to_add_eV": {"barrier": {"H": -0.15, "D": -0.106}, "reverse_barrier": {"H": -0.139, "D": -0.098}, "reaction_energy": {"H": -0.01, "D": -0.007}}}, "rates": {"about": "Estimates as (kT/h) exp(−barrier/kT), with any zero-point term above, and with no entropy or tunnelling. They are for atoms that already lie as at that end, so the supply of a reactant isn't in them. A barrier under 0.15 eV has none, nor has a path with no top between its ends, or an end that is held or that lies over a dip. The isotope ratio is from the harmonic partition functions of the modes above. An error of 0.1 eV is a factor of 18 at 125 °C, and of 6 at 400 °C.", "forward at 125 °C": {"log10_per_second": {"HSE06": 9.9, "HISS": 8.7, "r²SCAN": 10.5}, "spread_in_decades": 1.8, "rate_over_that_with_D_for_every_moving_H": 4.0}, "forward at 400 °C": {"log10_per_second": {"HSE06": 11.4, "HISS": 10.7, "r²SCAN": 11.7}, "spread_in_decades": 1.0, "rate_over_that_with_D_for_every_moving_H": 2.5}, "reverse at 125 °C": {"log10_per_second": {"HSE06": -5.7, "HISS": -7.1, "r²SCAN": -4.2}, "spread_in_decades": 2.9, "rate_over_that_with_D_for_every_moving_H": 3.5}, "reverse at 400 °C": {"log10_per_second": {"HSE06": 2.1, "HISS": 1.3, "r²SCAN": 3.0}, "spread_in_decades": 1.7, "rate_over_that_with_D_for_every_moving_H": 2.2}}, "electrons_in_HSE06": {"gap of amorphous InGa₃Zn₂O₈, eV": 2.86, "start": {"iao_charges": {"H271": 0.38, "O112": -1.02, "O134": -0.71}}, "top": {"iao_charges": {"H271": 0.37, "O112": -0.95, "O134": -0.84}}, "end": {"iao_charges": {"H271": 0.37, "O112": -0.9, "O134": -0.9}}}, "ends_in_HSE06": {"start": [{"atom": "H271", "bonds_angstrom": {"O134": 0.965}}, {"atom": "O112", "bonds_angstrom": {"Al179": 1.743, "Zn59": 1.951, "In31": 2.145}, "bond_angles_degrees": [98.3, 111.1, 149.5]}, {"atom": "O134", "bonds_angstrom": {"H271": 0.965, "Al149": 1.878, "Al171": 2.026, "Al179": 2.095}, "bond_angles_degrees": [88.7, 92.5, 101.1, 109.7, 119.0, 136.9]}], "end": [{"atom": "H271", "bonds_angstrom": {"O112": 0.986}}, {"atom": "O112", "bonds_angstrom": {"H271": 0.986, "Al179": 1.82, "Zn59": 1.978}, "bond_angles_degrees": [107.1, 108.5, 117.2]}, {"atom": "O134", "bonds_angstrom": {"Al149": 1.791, "Al179": 1.834, "Al171": 1.866}, "bond_angles_degrees": [104.0, 124.3, 130.4]}]}, "near_atoms_in_HSE06_angstrom": {"start": {"H271": [0.34, 0.48, 1.12], "O134": [0.35, -0.48, 1.18], "O112": [-1.08, -0.12, -1.21], "Al179": [-1.6, -0.51, 0.41], "Al149": [2.1, -0.58, 0.49], "O130": [1.78, -1.06, -1.24], "O62": [-1.71, 0.97, 1.46], "In31": [-0.07, -1.96, -1.67], "O106": [-1.24, -2.41, 0.31], "Zn59": [-1.43, 1.75, -1.63], "O105": [2.39, 1.06, -0.02], "Al182": [-0.61, 1.99, 2.6], "Al171": [0.66, -1.05, 3.1], "In40": [2.47, 0.8, -2.14], "O90": [0.79, 1.64, -2.94], "O113": [1.01, 2.66, 2.02], "O216": [-3.35, -0.95, 0.32], "O82": [2.62, -0.31, 2.43], "O210": [-0.16, 0.55, 3.57], "Al169": [2.43, 2.47, 0.99], "O229": [1.32, -2.61, 2.41], "O205": [-1.05, -1.74, 3.61], "Zn56": [-0.48, 0.53, -4.11], "O98": [-2.34, 1.81, 3.77], "O103": [3.84, 2.3, -2.68], "Ga3": [-4.84, 1.75, -1.57], "Ga39": [0.34, -4.63, -3.53], "O72": [0.87, 4.25, -4.88]}, "top, those over 0.1 Å from the start": {"H271": [0.0, 0.0, 0.0], "O134": [0.35, -0.33, 1.06], "O112": [-0.88, -0.03, -0.97], "Al179": [-1.69, -0.57, 0.53], "O62": [-1.82, 0.94, 1.5], "O105": [2.57, 1.06, -0.06], "Al182": [-0.44, 1.88, 2.3], "O113": [1.11, 2.68, 1.93], "Al169": [2.51, 2.48, 0.92], "O98": [-2.52, 1.77, 3.87]}, "end, those over 0.1 Å from the start": {"H271": [-0.02, 0.09, -1.23], "O134": [0.26, -0.53, 1.31], "O112": [-1.0, 0.12, -1.13], "Al179": [-1.4, -0.47, 0.54], "Al149": [1.89, -0.52, 0.57], "O130": [1.39, -0.84, -1.18], "In31": [0.05, -2.33, -1.66], "O106": [-1.13, -2.49, 0.19], "Zn59": [-1.62, 1.94, -1.62], "O105": [2.52, 1.03, 0.0], "Al182": [-0.46, 1.89, 2.42], "In40": [2.56, 0.81, -2.09], "O90": [0.93, 1.63, -3.01], "O216": [-3.16, -0.93, 0.27], "O229": [1.31, -2.66, 2.54], "O98": [-2.5, 1.78, 3.89], "O103": [4.06, 2.29, -2.59], "Ga3": [-4.99, 1.83, -1.61], "Ga39": [0.41, -4.8, -3.69], "O72": [0.87, 4.39, -4.79]}}, "run_times": ["r²SCAN relaxation in our DFT code (270 atoms): 85 s on 16 vCPUs (AMD EPYC).", "r²SCAN single point with a search for lower states in our DFT code, 4 runs (270 to 271 atoms): 137 to 212 s each on 16 vCPUs (AMD EPYC).", "sketches of the reaction's routes from a model of springs: 5 s on 2 vCPUs (AMD EPYC).", "searches for saddles and their ends with a learned potential, and not DFT (271 atoms): 17 s on one shared H100.", "r²SCAN single point in our DFT code, 3 runs (271 atoms): 54 to 67 s each on 16 vCPUs (AMD EPYC, Intel Xeon).", "r²SCAN relaxation of a reaction's end in our DFT code, 6 runs (271 atoms): 93 to 146 s each on 16 vCPUs (AMD EPYC).", "r²SCAN elastic band in our DFT code (271 atoms): 804 s on 16 vCPUs (AMD EPYC).", "HSE06 relaxation in our DFT code (270 atoms): 25 s on one H200.", "HSE06 single point with a search for lower states in our DFT code (270 atoms): 588 s on 32 vCPUs (AMD EPYC).", "HSE06 relaxation of a reaction's end in our DFT code, 2 runs (271 atoms): 16 s each on one H200.", "HSE06 elastic band in our DFT code (271 atoms): 95 s on one H200.", "HSE06 single point with a search for lower states in our DFT code, 3 runs (271 atoms): 37 to 39 s each on one H200.", "HISS single point with a search for lower states in our DFT code, 2 runs (271 atoms): 55 to 56 s each on one H100.", "HISS single point with a search for lower states in our DFT code (270 atoms): 559 s on 32 vCPUs (AMD EPYC).", "HISS single point with a search for lower states in our DFT code (271 atoms): 53 s on one H200.", "r²SCAN displacements of hydrogen in our DFT code, 3 runs (271 atoms): 213 to 241 s each on 16 vCPUs (AMD EPYC)."]}